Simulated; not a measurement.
{"series": "Permittivity and gap: Ruddlesden–Popper Baₙ₊₁TiₙO₃ₙ₊₁, as a (001) film at −2% biaxial strain", "what_changes": "n", "about": "These values are gathered from the members' own records, and the series may have further members that aren't given here. A pair of members is compared in the methods that have both. The methods disagree on it if two put it in opposite orders, each by more than any stated margin, and it's otherwise too close to tell if one is within that margin. Signs are counted likewise. A percentage is null where the mean size is within the margin. Agreement between methods doesn't show that they're right.", "quantities": [{"quantity": "1000 over the static permittivity normal to the film", "methods_and_checks": ["DFT in VASP at 0 K, in small ordered cells, from structures that the learned potential PET-MAD proposed. Each functional has its own relaxations. A ferroelectric cell's permittivity is that of one frozen domain. So a dopant or strain that makes it more polar can lower it here, and yet raise it at room temperature, by bringing the Curie point nearer. No such permittivity has a check against measurements. Of the checks against measurements that bear on such cells, r²SCAN+rVV10 passed 2 and missed 3, as the members' records say."], "members": [{"member": "1", "r²SCAN+rVV10": 45.8, "PBEsol": 43.0, "LDA": 45.7}, {"member": "2", "r²SCAN+rVV10": 28.6, "PBEsol": 27.9, "LDA": 30.0}, {"member": "3", "note": "By formal charges, its ions' shifts give a polarisation in µC/cm² of 3.7 in r²SCAN+rVV10, 2 in PBEsol and 0 in the LDA. Its own record lists a doubt.", "r²SCAN+rVV10": 16.6, "PBEsol": 16.5, "LDA": 18.7}, {"member": "∞, the perovskite", "note": "By formal charges, its ions' shifts give a polarisation in µC/cm² of 25.6 in r²SCAN+rVV10, 25.7 in PBEsol and 22.7 in the LDA. Its own record lists a doubt.", "r²SCAN+rVV10": 47.3, "PBEsol": 42.6, "LDA": 37.2}], "agreement": {"margin": 0.5, "all methods": {"on_each_member's_sign": {"agree": 4, "disagree": 0}, "on_each_pair's_order": {"agree": 5, "disagree": 1}}, "PBEsol against r²SCAN+rVV10": {"on_each_member's_sign": {"agree": 4, "disagree": 0}, "on_each_pair's_order": {"agree": 5, "disagree": 0, "too_close_to_tell": 1}, "mean_difference": -2.07, "mean_absolute_difference_as_percent_of_the_mean_size": 6.0, "mean_absolute_difference_in_changes_between_members_as_percent_of_their_mean_size": 14.5}, "LDA against r²SCAN+rVV10": {"on_each_member's_sign": {"agree": 4, "disagree": 0}, "on_each_pair's_order": {"agree": 5, "disagree": 1}, "mean_difference": -1.67, "mean_absolute_difference_as_percent_of_the_mean_size": 9.9, "mean_absolute_difference_in_changes_between_members_as_percent_of_their_mean_size": 34.9}}}, {"quantity": "1000 over the mean static permittivity", "methods_and_checks": ["DFT in VASP at 0 K, in small ordered cells, from structures that the learned potential PET-MAD proposed. Each functional has its own relaxations. A ferroelectric cell's permittivity is that of one frozen domain. So a dopant or strain that makes it more polar can lower it here, and yet raise it at room temperature, by bringing the Curie point nearer. No such permittivity has a check against measurements. Of the checks against measurements that bear on such cells, r²SCAN+rVV10 passed 2 and missed 3, as the members' records say."], "members": [{"member": "1", "r²SCAN+rVV10": 14.4, "PBEsol": 15.2, "LDA": 21.4}, {"member": "2", "r²SCAN+rVV10": 4.9, "PBEsol": 7.0, "LDA": 14.3}, {"member": "3", "note": "By formal charges, its ions' shifts give a polarisation in µC/cm² of 3.7 in r²SCAN+rVV10, 2 in PBEsol and 0 in the LDA. Its own record lists a doubt.", "r²SCAN+rVV10": 4.3, "PBEsol": 3.2, "LDA": 9.7}, {"member": "∞, the perovskite", "note": "By formal charges, its ions' shifts give a polarisation in µC/cm² of 25.6 in r²SCAN+rVV10, 25.7 in PBEsol and 22.7 in the LDA. Its own record lists a doubt.", "r²SCAN+rVV10": 4.7, "PBEsol": 5.9, "LDA": 11.3}], "agreement": {"margin": 0.4, "all methods": {"on_each_member's_sign": {"agree": 4, "disagree": 0}, "on_each_pair's_order": {"agree": 4, "disagree": 0, "too_close_to_tell": 2}}, "PBEsol against r²SCAN+rVV10": {"on_each_member's_sign": {"agree": 4, "disagree": 0}, "on_each_pair's_order": {"agree": 4, "disagree": 0, "too_close_to_tell": 2}, "mean_difference": 0.75, "mean_absolute_difference_as_percent_of_the_mean_size": 18.4, "mean_absolute_difference_in_changes_between_members_as_percent_of_their_mean_size": 32.8}, "LDA against r²SCAN+rVV10": {"on_each_member's_sign": {"agree": 4, "disagree": 0}, "on_each_pair's_order": {"agree": 4, "disagree": 0, "too_close_to_tell": 2}, "mean_difference": 7.1, "mean_absolute_difference_as_percent_of_the_mean_size": 100.4, "mean_absolute_difference_in_changes_between_members_as_percent_of_their_mean_size": 40.7}}}, {"quantity": "the permittivity between fields of ±1 MV/cm normal to the film", "methods_and_checks": ["DFT in VASP at 0 K, in small ordered cells, from structures that the learned potential PET-MAD proposed. Each functional has its own relaxations. Of the checks against measurements that bear on such cells, r²SCAN+rVV10 passed none and missed 1, as the members' records say."], "members": [{"member": "1", "r²SCAN+rVV10": 21.8, "PBEsol": 23.2, "LDA": 21.9}, {"member": "2", "r²SCAN+rVV10": 34.9, "PBEsol": 35.9, "LDA": 33.4}, {"member": "3", "note": "Its own record lists a doubt.", "r²SCAN+rVV10": 59.2, "PBEsol": 60.5, "LDA": 53.1}, {"member": "∞, the perovskite", "note": "Its own record lists a doubt.", "r²SCAN+rVV10": 21.2, "PBEsol": 23.5, "LDA": 26.9}], "agreement": {"margin": 1.6, "all methods": {"on_each_member's_sign": {"agree": 4, "disagree": 0}, "on_each_pair's_order": {"agree": 5, "disagree": 0, "too_close_to_tell": 1}}, "PBEsol against r²SCAN+rVV10": {"on_each_member's_sign": {"agree": 4, "disagree": 0}, "on_each_pair's_order": {"agree": 5, "disagree": 0, "too_close_to_tell": 1}, "mean_difference": 1.5, "mean_absolute_difference_as_percent_of_the_mean_size": 4.4, "mean_absolute_difference_in_changes_between_members_as_percent_of_their_mean_size": 3.1}, "LDA against r²SCAN+rVV10": {"on_each_member's_sign": {"agree": 4, "disagree": 0}, "on_each_pair's_order": {"agree": 5, "disagree": 0, "too_close_to_tell": 1}, "mean_difference": -0.45, "mean_absolute_difference_as_percent_of_the_mean_size": 9.8, "mean_absolute_difference_in_changes_between_members_as_percent_of_their_mean_size": 29.1}}}, {"quantity": "the gap, in eV", "methods_and_checks": ["DFT in VASP at 0 K, in small ordered cells, from structures that the learned potential PET-MAD proposed. Each functional has its own relaxations, but for the hybrids and any G₀W₀, which are on the r²SCAN+rVV10 structures. Of the checks against measurements that bear on such cells, HSE06 passed 1 and missed none, as the members' records say."], "members": [{"member": "1", "r²SCAN+rVV10": 2.3, "PBEsol": 1.86, "LDA": 1.83, "HSE06": 3.42, "dielectric-dependent hybrid": 3.61}, {"member": "2", "r²SCAN+rVV10": 2.38, "PBEsol": 1.98, "LDA": 1.95, "HSE06": 3.49, "dielectric-dependent hybrid": 3.55}, {"member": "3", "note": "Its own record lists a doubt.", "r²SCAN+rVV10": 2.22, "PBEsol": 1.8, "LDA": 1.8, "HSE06": 3.33, "dielectric-dependent hybrid": 3.33}, {"member": "∞, the perovskite", "note": "Its own record lists a doubt.", "r²SCAN+rVV10": 2.25, "PBEsol": 1.86, "LDA": 1.86, "HSE06": 3.37, "dielectric-dependent hybrid": 3.35}], "agreement": {"margin": 0.02, "all methods": {"on_each_member's_sign": {"agree": 4, "disagree": 0}, "on_each_pair's_order": {"agree": 3, "disagree": 2, "too_close_to_tell": 1}}, "PBEsol against r²SCAN+rVV10": {"on_each_member's_sign": {"agree": 4, "disagree": 0}, "on_each_pair's_order": {"agree": 5, "disagree": 0, "too_close_to_tell": 1}, "mean_difference": -0.412, "mean_absolute_difference_as_percent_of_the_mean_size": 18.0, "mean_absolute_difference_in_changes_between_members_as_percent_of_their_mean_size": 32.1}, "LDA against r²SCAN+rVV10": {"on_each_member's_sign": {"agree": 4, "disagree": 0}, "on_each_pair's_order": {"agree": 5, "disagree": 1}, "mean_difference": -0.427, "mean_absolute_difference_as_percent_of_the_mean_size": 18.7, "mean_absolute_difference_in_changes_between_members_as_percent_of_their_mean_size": 47.2}, "HSE06 against r²SCAN+rVV10": {"on_each_member's_sign": {"agree": 4, "disagree": 0}, "on_each_pair's_order": {"agree": 6, "disagree": 0}, "mean_difference": 1.12, "mean_absolute_difference_as_percent_of_the_mean_size": 48.7, "mean_absolute_difference_in_changes_between_members_as_percent_of_their_mean_size": 7.5}, "dielectric-dependent hybrid against r²SCAN+rVV10": {"on_each_member's_sign": {"agree": 4, "disagree": 0}, "on_each_pair's_order": {"agree": 4, "disagree": 1, "too_close_to_tell": 1}, "mean_difference": 1.17, "mean_absolute_difference_as_percent_of_the_mean_size": 51.3, "mean_absolute_difference_in_changes_between_members_as_percent_of_their_mean_size": 130.2}}}]}